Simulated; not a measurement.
{"formula": "Al2W3O12", "space_group": "Pbcn", "property": "the elastic constants, and the bulk, shear and Young's moduli, in a hybrid", "method": {"name": "small strains in a hybrid, starting from the crystal as relaxed in r²SCANh", "program": "dft", "run_in": "r²SCANh", "in_general": "The crystal is strained slightly along each independent direction, in the hybrid that relaxed it and its own magnetic order. Each cell's atoms are relaxed on a coarse k-mesh, and r²SCAN's change of stress on a fine one corrects for that, except in a magnetic or correlated insulator, or where a strain nearly closes r²SCAN's gap. The moduli are Hill's means at 0 K. The DFT code relaxes the crystal and each strained cell's atoms, and gives the stresses. Our own scripts combine them and fit the constants."}, "structure": {"cell": {"a": 12.587, "b": 9.055, "c": 9.139}, "sites": [["Al", "8d", 0.1194, 0.2503, 0.0345], ["W", "4c", 0, 0.5241, 0.25], ["W", "8d", 0.1448, 0.1033, 0.3808], ["O", "8d", 0.0211, 0.1818, 0.4268], ["O", "8d", 0.0644, 0.365, 0.8812], ["O", "8d", 0.0956, 0.4102, 0.1646], ["O", "8d", 0.1393, 0.0896, 0.9082], ["O", "8d", 0.1698, 0.1372, 0.1934], ["O", "8d", 0.2445, 0.1821, 0.492]], "relaxed_in": "r²SCANh", "starting_structure": "a calculated one from the Materials Project"}, "values": {"bulk_modulus_in_GPa": null, "shear_modulus_in_GPa": null, "Young's_modulus_in_GPa": null}, "notes_on_the_results": {"notes": ["There are no elastic constants in r²SCANh. The strained cells are first relaxed in r²SCAN, from r²SCANh's structure. There a strain of about 1% moves atoms by up to 0.18 Å, too far for the stresses to be taken as linear in it. So in that functional, and at that lattice, the crystal is very soft along that motion, or unstable. Atoms of the site O2 move furthest, one of them roughly along [011], under the strain ε₃ = −1%, ε₆ = +1.5% (x along a and y in the plane of a and b)."]}, "run_times": {"this_calculation": ["r²SCAN relaxation in a fixed cell for the elastic constants, 7 runs (68 atoms, 24 k-points): from 47 s to 2.1 min (both of those: 5 steps) on 16 vCPUs, summing to 9.8 min."]}}